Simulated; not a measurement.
{"formula": "Ca2Ir3PtSn4", "space_group": "P-4m2", "property": "Mössbauer parameters", "of": {"nucleus": "193Ir"}, "method": {"name": "r²SCAN", "program": "dft", "known_error": "These runs use's own PAW data, which differ from the ground state's."}, "notes": ["Spin–orbit coupling is left out, which can move the gradients at and beside Ir, Pt and Sn. In our tests it moved some heavy elements' by next to nothing, and Bi's in Bi₂Se₃ by over half."], "caution": "Some of these results are doubtful; see the notes after them.", "structure": {"cell": {"a": 4.38, "c": 11.207}, "sites": [["Ca", "2g", 0, 0.5, 0.2494], ["Ir", "1a", 0, 0, 0], ["Ir", "2g", 0, 0.5, 0.6342], ["Pt", "1b", 0.5, 0.5, 0], ["Sn", "1c", 0.5, 0.5, 0.5], ["Sn", "1d", 0, 0, 0.5], ["Sn", "2g", 0, 0.5, 0.8657]], "relaxed_in": "r²SCAN", "starting_structure": "a calculated one from the Alexandria database"}, "values": {"sites": {"Ir1": {"isomer_shift_mm_per_s": -0.93, "quadrupole_splitting_mm_per_s": -0.13}, "Ir2": {"isomer_shift_mm_per_s": 0.41, "quadrupole_splitting_mm_per_s": -1.67, "Vzz_1e21_V_per_m2": -10.8, "asymmetry": 0.09, "Vzz_axis": "along c (towards a neighbouring Sn)"}}, "mean_isomer_shift_mm_per_s": -0.04}, "ground_state": {"method": "r²SCAN", "program": "dft", "energy_above_hull_meV_per_atom": 75, "magnetic_order": "none"}, "notes_on_the_results": {"notes": ["The parameters are for atoms at rest. Velocities are for the γ ray of 73 keV. The splitting has the sign of eQVzz, for the ground level's tabulated quadrupole moment Q of +751 mb (Stone, IAEA, INDC(NDS)-0833, 2021). A site's number counts its element's sites in the structure's order.", "At Ir1, a coarser mesh of k-points changes the quadrupole splitting by 0.04 mm/s.", "So its gradient, in 10²¹ V/m², isn't given as a value: Vzz = −0.84 along c and η = 0.", "By Löwdin's projections in the DFT code, Ir1's d orbitals hold 8.22 electrons, and dxy + dx²−y² − (dxz + dyz)/2 − dz² is −0.15, with z along the axis of Vzz; Ir2's d orbitals hold 8.31 electrons, and dxy + dx²−y² − (dxz + dyz)/2 − dz² is +0.03, with z along the axis of Vzz. These counts move charge from anions to cations, so they compare only between sites with like neighbours, and to about 0.03 electron. A positive imbalance makes Vzz more positive, but uneven p orbitals, which aren't counted, often outweigh it.", "The isomer shift is against Ir metal, from the density at the nucleus by a straight line that is fitted to the measured shifts of 7 sites. So few sites make the known error itself unsure, and five of them are complex ions, which we calculated in salts of our own choice."]}, "run_times": {"this_property": ["r²SCAN single point with electric field gradients (10 atoms, 1,960 k-points): 3.7 min on 4 vCPUs (Intel Xeon).", "r²SCAN single point with electric field gradients on a coarser k-mesh as a check (10 atoms, 864 k-points): 86 s on 4 vCPUs (Intel Xeon).", "r²SCAN single point (10 atoms, 384 k-points): 38 s on 4 vCPUs (AMD EPYC).", "Together these used 23 vCPU-minutes."]}}